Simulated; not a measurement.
{"formula": "Sn2BiSb", "space_group": "R-3m", "property": "Mössbauer parameters", "of": {"nucleus": "121Sb"}, "method": {"name": "r²SCAN+rVV10", "program": "dft", "known_error": "In our tests its isomer shifts missed 16 measured ones by 0.5 mm/s on average, and its quadrupole couplings missed 83 measured ones of various elements, three of them Sb's, by 10% in the median."}, "notes": ["The parameters are for atoms at rest. Velocities are for the γ ray of 37.13 keV. The coupling is eQVzz, for the ground level's tabulated quadrupole moment Q of −543 mb (Stone, IAEA, INDC(NDS)-0833, 2021).", "The isomer shift is against InSb, from the density at the nucleus by a straight line that is fitted to the measured shifts of 16 sites. In our tests that line put InSb itself at +0.47 mm/s, and not at zero. How well it ranks similar crystals hasn't been tested.", "Spin–orbit coupling is left out, which can move the gradients at and beside Sn, Bi and Sb. In our tests it moved some heavy elements' by next to nothing, and Bi's in Bi₂Se₃ by over half."], "caution": "Some of these results are doubtful; see the notes after them.", "structure": {"cell": {"a": 4.363, "c": 21.571}, "sites": [["Sn", "6c", 0, 0, 0.247], ["Bi", "3a", 0, 0, 0], ["Sb", "3b", 0, 0, 0.5]], "relaxed_in": "r²SCAN+rVV10", "starting_structure": "a calculated one from the Alexandria database"}, "values": {"sites": {"Sb": {"isomer_shift_mm_per_s": -1.37, "quadrupole_coupling_mm_per_s": 0.2, "Vzz_1e21_V_per_m2": -0.46, "asymmetry": 0, "Vzz_axis": "along c"}}}, "ground_state": {"method": "r²SCAN+rVV10", "program": "dft", "energy_above_hull_meV_per_atom": 40, "magnetic_order": "none"}, "notes_on_the_results": {"notes": ["At Sb, a coarser mesh of k-points changes the quadrupole coupling by 0.04 mm/s.", "By Löwdin's projections, Sb's valence shell holds 1.66 s and 3.32 p electrons, of which the p orbital along the axis of Vzz holds 1.11 electrons, and the two across it 1.11 each on average. These counts move charge from anions to cations, so they compare only between sites with like neighbours, and to about 0.03 electron. In our tests an imbalance of under 0.2 electron followed the gradient poorly. In a few test crystals an s electron was worth about −19 mm/s of shift, and a p electron +1."]}, "run_times": {"this_property": ["r²SCAN+rVV10 single point with electric field gradients, 2 runs (4 atoms): 8 s (4,000 k-points) and 20 s (8,788 k-points) on 16 vCPUs.", "r²SCAN+rVV10 single point (4 atoms, 2,025 k-points): 16 s on 4 vCPUs (AMD EPYC).", "Together these used 8.5 vCPU-minutes."]}}